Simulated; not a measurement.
{"formula": "Mg4Rh7P6", "space_group": "Im-3m", "property": "Bader charges", "method": {"name": "r²SCAN, with Bader's analysis of the density", "program": "our DFT code", "known_error": "In our tests on over 100 crystals, our DFT code's and VASP's mean charges of an element differed by 0.01 e in the median, and by about 0.3 e at most, in perchlorates, where our DFT code's match a calculation with all the electrons."}, "notes": ["Sites are numbered by element in the order of the structure's list, and are given only where an element's atoms differ by 0.05 e or more.", "A Bader charge is not an oxidation state: in a salt it's usually smaller, and in an alloy it also counts how the atoms share the space.", "Our own script averages the atoms' charges, and gives any maximum of the density on a bond between two like atoms of a non-metal or metalloid to those atoms.", "Electrons between the atoms, as in an electride, count as an atom's unless the density has a maximum there."], "structure": {"cell": {"a": 7.849}, "sites": [["Mg", "8c", 0.25, 0.25, 0.25], ["Rh", "2a", 0, 0, 0], ["Rh", "12d", 0.25, 0, 0.5], ["P", "12e", 0.3198, 0, 0]], "relaxed_in": "r²SCAN", "starting_structure": "a measured one from the Crystallography Open Database"}, "values": {"mean_charges_e": {"Mg": 1.67, "Rh": -0.49, "P": -0.54}, "charges_of_unlike_sites_e": {"Rh1": -0.02, "Rh2": -0.57}, "mean_basin_volumes_Å3": {"Mg": 5.4, "Rh": 16.9, "P": 17.0}}, "ground_state": {"method": "r²SCAN", "program": "our DFT code", "energy_above_hull_meV_per_atom": 0, "magnetic_order": "none"}, "run_times": {"this_property": ["Our DFT code, r²SCAN single point with Bader charges (17 atoms, 8×8×8 k-mesh): 30 s on 4 vCPUs (AMD EPYC)."]}}